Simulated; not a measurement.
{"formula": "RhB", "space_group": "P6_3/mmc", "property": "Seebeck coefficient against doping and temperature", "of": {"carriers": "holes"}, "method": {"name": "Boltzmann equation at a constant relaxation time, on HSE06's bands with spin–orbit coupling, as our own script fitted them to its levels and r²SCAN's", "program": "The DFT code and BoltzTraP2 26.3.1", "known_error": "In our tests on five undoped semimetals at 300 K, it had the wrong sign in two, and missed the measured coefficients by 8 to 79 μV/K, while it gave another, Fe₂VAl, a false gap of about 1 eV. In later tests with the DFT code on ScAs and WSi₂, whose bands overlap by over 1 eV, it had the right signs, and missed their small coefficients by up to 7 μV/K. Our only test on a doped crystal whose bands overlap by over 0.1 eV in r²SCAN was Cu₃SbSe₄, which is really a semiconductor, and there it missed measured coefficients by up to 370 μV/K."}, "notes": ["Each mass is that of one parabolic band with as many holes and the same conductivity or Seebeck coefficient. Those are of the holes alone, and count the undoped crystal's own among them.", "The values without an axis are for grains of all orientations side by side.", "While one sign of carrier conducts, the coefficient depends on how the relaxation time changes with energy, and not on its length. The second set of values has scattering in proportion to the density of states, which in doped crystals missed measurements by more, nearly always falling short, and sometimes had the wrong sign. Among undoped semimetals it had the measured sign in CoSi, NbP, NbAs, TaAs and ScAs, but on r²SCAN's bands not in Fe₂VAl.", "Doping only moves the Fermi level in the static crystal's bands, which is crude at 10²¹ per cm³. Phonon drag and polarons are left out, and whether the crystal can be so doped or so heated isn't calculated."], "caution": "Some of these results are doubtful; see the notes after them.", "values": {"net_doping_per_cm3": [1e+18, 1e+19, 1e+20, 1e+21], "seebeck_coefficient_microvolt_per_K": {"300 K": [0, 0, 0, 0], "600 K": [0, 0, 0, -1], "900 K": [0, 0, -1, -1]}, "seebeck_coefficient_with_scattering_by_density_of_states_microvolt_per_K": {"300 K": [-1, -1, -1, -1], "600 K": [-1, -1, -2, -3], "900 K": [-1, -2, -2, -3]}, "seebeck_coefficient_by_axis_microvolt_per_K": {"a": {"300 K": [2, 2, 2, 2], "600 K": [3, 3, 3, 3], "900 K": [4, 4, 4, 4]}, "c": {"300 K": [-2, -2, -2, -3], "600 K": [-4, -4, -5, -6], "900 K": [-7, -7, -7, -9]}}, "conductivity_over_relaxation_time_1e18_per_ohm_m_s": {"300 K": [500, 500, 500, 500], "600 K": [500, 500, 500, 500], "900 K": [500, 500, 500, 500]}, "conductivity_over_relaxation_time_by_axis_1e18_per_ohm_m_s": {"a": {"300 K": [440, 440, 440, 450], "600 K": [440, 440, 440, 450], "900 K": [440, 440, 440, 450]}, "c": {"300 K": [640, 640, 640, 620], "600 K": [640, 640, 630, 610], "900 K": [630, 630, 630, 610]}}, "undoped_seebeck_coefficient_microvolt_per_K": {"300 K": 0, "600 K": 0, "900 K": 0}, "undoped_seebeck_coefficient_with_scattering_by_density_of_states_microvolt_per_K": {"300 K": -1, "600 K": -1, "900 K": -1}, "undoped_seebeck_coefficient_by_axis_microvolt_per_K": {"a": {"300 K": 2, "600 K": 3, "900 K": 4}, "c": {"300 K": -2, "600 K": -4, "900 K": -7}}, "undoped_conductivity_over_relaxation_time_1e18_per_ohm_m_s": {"300 K": 500, "600 K": 500, "900 K": 500}, "undoped_conductivity_over_relaxation_time_by_axis_1e18_per_ohm_m_s": {"a": {"300 K": 440, "600 K": 440, "900 K": 440}, "c": {"300 K": 640, "600 K": 640, "900 K": 630}}, "undoped_carriers_of_each_sign_per_cm3": {"300 K": 2.7e+21, "600 K": 2.7e+21, "900 K": 2.7e+21}, "fermi_level_below_the_valence_band_top_eV": {"300 K": [1.09, 1.09, 1.1, 1.19], "600 K": [1.09, 1.09, 1.1, 1.18], "900 K": [1.09, 1.09, 1.1, 1.18]}, "conductivity_mass_in_electron_masses": {"300 K": [0.24, 0.24, 0.24, 0.27], "600 K": [0.24, 0.24, 0.25, 0.27], "900 K": [0.25, 0.25, 0.25, 0.27]}, "seebeck_mass_in_electron_masses": {"300 K": [0.42, 0.42, 0.43, 0.41], "600 K": [0.39, 0.39, 0.39, 0.39], "900 K": [0.39, 0.39, 0.39, 0.39]}, "doping_at_that_power_factor_per_cm3": {"300 K": 5e+19}, "seebeck_coefficient_at_that_power_factor_microvolt_per_K": {"300 K": 0}, "overlap_of_these_bands_eV": 1.98}, "structure": {"cell": {"a": 3.361, "c": 4.129}, "sites": [["Rh", "2c", "1/3", "2/3", 0.25], ["B", "2a", 0, 0, 0]], "relaxed_in": "r²SCAN", "starting_structure": "a calculated one from the Materials Project"}, "ground_state": {"method": "r²SCAN", "program": "dft", "energy_above_hull_meV_per_atom": 0, "magnetic_order": "none"}, "notes_on_the_results": {"notes": ["The bands are r²SCAN's, corrected by a fit to HSE06's own levels at 89 k-points. Near the edges the fit misses a point that is left out of it by about 6 meV, on average.", "The bands have an overlap of 1.98 eV, against an overlap of 1.80 eV in r²SCAN with spin–orbit coupling. A narrow gap or an overlap can change much with the method, and these results with it.", "Within 0.3 eV of their top, the valence bands have maxima at a point near k = (0.2, 0.12, 0) (6 valleys). Here k is in the reciprocal axes of the conventional cell. Valleys with a barrier of under 15 meV between them count as one.", "BoltzTraP2 interpolated the bands from 581 k-points that symmetry leaves distinct, and misses further points in and around the overlap by about 6 meV.", "If the real crystal has a gap, even HSE06 may leave it too narrow or closed, since the structure was relaxed without one, which can move the bonds that set it.", "The undoped crystal's own electrons and holes change the coefficient by 10 μV/K or more up to 10²¹ per cm³ at 300 K, up to 10²¹ at 600 K and up to 10²¹ at 900 K, and the second set's often at heavier doping and lower temperature too. Those values, of which some even have their sign reversed, hang on the overlap, and on giving electrons and holes the same relaxation time.", "The undoped values hang on the overlap, and the coefficient above all on the assumption that electrons and holes have the same relaxation time.", "The highest power factor is sought among the dopings of 10¹⁷ to 10²¹ per cm³ that give the coefficient the carriers' own sign, and leave the Fermi level within 0.5 eV of the overlap. At 600 and 900 K there is no such doping. At 300 K its coefficient is under 100 μV/K in size, so the carriers' own conduction of heat would leave a poor thermoelectric.", "The remaining notes are on the crystal's structure and ground state.", "Learned potentials relaxed some other structures of this formula and put them higher, and DFT didn't calculate them, so one may still be lower."]}, "run_times": {"this_property": ["r²SCAN+SOC single point with band energies, 4 runs (4 atoms, 1,440 k-points): from 11 s (bands at 38 k-points) to 17 s (bands at 80 k-points) on 4 vCPUs (AMD EPYC), summing to 56 s.", "r²SCAN+SOC single point with band energies, 3 runs (4 atoms, 1,440 k-points): from 6 s (bands at 143 k-points) to 10 s (bands at 259 k-points) on 16 vCPUs (AMD EPYC), summing to 25 s.", "Gaussian-process model of a hybrid's correction to the bands, 4 runs: 1 s each on 4 vCPUs (Intel Xeon), summing to 4 s.", "HSE06+SOC single point with band energies, 3 runs (4 atoms, 180 k-points, light settings): from 2.5 min to 2.7 min (both of those: bands at 20 k-points) on 16 vCPUs (AMD EPYC), summing to 7.7 min.", "BoltzTraP2, band interpolation and Boltzmann transport (4 atoms, 6 bands, 581 irreducible k-points): 14 s on 4 vCPUs (Intel Xeon).", "BoltzTraP2, band interpolation and search for valleys (4 atoms, 6 bands, 581 irreducible k-points): 8 s on 4 vCPUs (Intel Xeon).", "Together these used 2.3 vCPU-hours."]}}